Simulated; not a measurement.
{"formula": "CdGaSbS", "space_group": "R3m", "property": "lattice thermal conductivity", "of": {"temperature_K": 600}, "method": {"name": "the phonons' Boltzmann equation with three-phonon, four-phonon and isotope scattering, and wave-like tunnelling between branches, on forces from r²SCAN+rVV10", "program": "The DFT code, phono3py 4.13 and FourPhonon 1.3, with our own scripts for the force constants", "known_error": "In our test of r²SCAN near 300 K on 44 crystals that are bonded in three dimensions, it lay typically 13% above single crystals' measured values and 50% above polycrystals', and one in ten was off by a factor of 2."}, "notes": ["The crystal is taken as perfectly ordered, and any mixing of its elements on one kind of site, as in a solid solution, would usually lower the conductivity, and greatly if their masses differ widely.", "The conductivity is a mean over directions, for the perfect lattice as it is at 0 K, whether or not that survives to this temperature.", "The force constants were fitted to the forces in 150 randomly displaced supercells, with Born charges found by perturbation theory with r²SCAN.", "The strongest bonds set the cubic forces' share, which says little of a loosely held atom.", "The carriers' medians are weighted by the heat that each mode carries, and that of the free path needn't be the product of the other two. These medians follow whichever modes still carry the heat, so more scattering can raise them.", "Branches are counted from the lowest at each wavevector.", "The phonons' mesh has 3,249 wavevectors, and a listed mode's share of the heat is that of all its equivalent wavevectors together. The modes nearest Γ also stand for the longer waves that the mesh misses, so their shares, and those of the lowest frequencies, depend on the mesh. The four-phonon rates are sampled at random, so the lifetime and share of a mode that is scattered mostly that way can be far off.", "Tunnelling between branches is in the conductivity, and is left out of the shares of the heat and of the medians.", "The grains' walls are taken to scatter every phonon. The values by axis within one grain have the bulk crystal's tunnelling.", "Wavevectors q are in the reciprocal axes of the conventional cell.", "The values leave out spin–orbit coupling.", "The remaining notes are on the crystal's structure and ground state.", "Without spin–orbit coupling, a narrow gap in r²SCAN+rVV10 of a compound of Sb, Te, Hg or Tl can be too wide as well as too narrow.", "With spin–orbit coupling a gap in r²SCAN+rVV10 is usually too narrow, so it needn't be nearer the real one than the gap without."], "values": {"conductivity_W_per_m_K": 5.1, "conductivity_by_axis_W_per_m_K": {"a": 5.3, "b": 5.3, "c": 4.6}, "isotopically_pure_conductivity_W_per_m_K": 5.1, "conductivity_in_100_nm_grains_W_per_m_K": 2.9, "conductivity_by_axis_within_one_100_nm_grain_W_per_m_K": {"a": 3.1, "b": 3.1, "c": 2.3}, "frequency_below_which_heat_is_carried_in_100_nm_grains_cm-1": {"50%": 50, "90%": 98}, "percent_of_heat_by_the_lowest_three_branches_in_100_nm_grains": 65, "lattice_thermal_diffusivity_mm2_per_s": 3.3, "isochoric_heat_capacity_MJ_per_m3_K": 1.52, "heat_carriers": {"median_free_path_nm": 59, "median_speed_km_per_s": 2.1, "median_lifetime_ps": 26, "percent_of_heat_capacity_that_carries_half_the_heat": 0.89}, "frequency_below_which_heat_is_carried_cm-1": {"50%": 35, "90%": 78}, "percent_of_heat_by_frequency_cm-1": {"0 to 20": 20, "20 to 40": 36, "40 to 60": 22, "60 to 80": 12, "80 to 100": 4, "100 to 120": 2, "over 120": 3}, "percent_of_heat_by_branch": {"1": 26, "2": 30, "3": 22, "4": 7, "5": 12, "6": 1, "7 to 12": 2}, "modes_that_carry_the_most_heat": [{"branch": 3, "at": "q = (1/19, 0, 0)", "equivalent_wavevectors": 6, "frequency_cm-1": 21, "speed_km_per_s": 4.4, "lifetime_ps": 140, "percent_of_heat": 6.5}, {"branch": 2, "at": "q = (1/19, 0, 0)", "equivalent_wavevectors": 6, "frequency_cm-1": 11, "speed_km_per_s": 2.3, "lifetime_ps": 390, "percent_of_heat": 5.0}, {"branch": 1, "at": "q = (1/19, 0, 1/3)", "equivalent_wavevectors": 6, "frequency_cm-1": 17, "speed_km_per_s": 2.3, "lifetime_ps": 210, "percent_of_heat": 2.6}, {"branch": 1, "at": "q = (1/19, 0, 0)", "equivalent_wavevectors": 6, "frequency_cm-1": 9, "speed_km_per_s": 2.1, "lifetime_ps": 240, "percent_of_heat": 2.5}, {"branch": 2, "at": "q = (0, 1/19, 1/3)", "equivalent_wavevectors": 6, "frequency_cm-1": 19, "speed_km_per_s": 2.7, "lifetime_ps": 130, "percent_of_heat": 2.2}, {"branch": 3, "at": "q = (0, 0, 1/3)", "equivalent_wavevectors": 2, "frequency_cm-1": 25, "speed_km_per_s": 4.5, "lifetime_ps": 100, "percent_of_heat": 2.1}, {"branch": 1, "at": "q = (1/19, 1/19, 1/3)", "equivalent_wavevectors": 12, "frequency_cm-1": 21, "speed_km_per_s": 2.5, "lifetime_ps": 93, "percent_of_heat": 2.1}, {"branch": 2, "at": "q = (1/19, 1/19, 1/3)", "equivalent_wavevectors": 12, "frequency_cm-1": 22, "speed_km_per_s": 2.5, "lifetime_ps": 83, "percent_of_heat": 1.9}], "heat_capacity_weighted_anharmonic_linewidth_percent_of_frequency": 2.5, "that_linewidth_without_four_phonon_scattering_percent": 1.5, "cubic_forces_at_classical_thermal_displacements_percent_of_harmonic": 27, "four_phonon_percent_of_heat_carrying_phonons_scattering": 30, "tunnelling_percent_of_conductivity": 1}, "structure": {"cell": {"a": 4.239, "c": 20.65}, "sites": [["Cd", "3a", 0, 0, 0], ["Ga", "3a", 0, 0, 0.489], ["Sb", "3a", 0, 0, 0.8655], ["S", "3a", 0, 0, 0.3762]], "relaxed_in": "r²SCAN+rVV10", "starting_structure": "a calculated one, made by putting other elements into a structure from the Materials Project or the Crystallography Open Database and relaxing it with the learned potential PET-OMat"}, "ground_state": {"method": "r²SCAN+rVV10", "program": "dft", "energy_above_hull_meV_per_atom": 14, "magnetic_order": "none"}, "notes_on_the_results": {"notes": ["The conductivity would be 48% higher without four-phonon scattering, and 1% lower in the relaxation-time approximation.", "Our own correction for the longest sound waves, which phono3py's mesh samples poorly, gives 12% of the conductivity.", "By the fitted force constants, the lowest optical mode at Γ is 44 cm⁻¹, moving the atoms mostly perpendicular to c, with 50% of its kinetic energy on Cd, 27% on Sb and 15% on Ga; and the lowest mode of the waves that double the cell, at q = (0, 0, 3/2), is 30 cm⁻¹, moving the atoms mostly perpendicular to c, with 43% of its kinetic energy on Sb, 26% on Ga and 25% on Cd. Under 40 cm⁻¹ the fit can be off by tens of cm⁻¹, and can hide a weak instability.", "A separate calculation of its harmonic spectrum, by frozen waves, found no imaginary mode at its own wavevectors."]}, "run_times": {"this_property": ["Drawing of randomly displaced supercells: 1 s on 4 vCPUs (Intel Xeon).", "r²SCAN+rVV10 single point, 62 runs: from 8 s (32 atoms, 2×2×2 k-mesh) to 22 s (32 atoms, 18 k-points) on 16 vCPUs, summing to 12 min.", "r²SCAN+rVV10 single point, 92 runs: from 10 s (16 atoms, 2×2×2 k-mesh) to 28 s (28 atoms, 8 k-points) on 4 vCPUs (AMD EPYC), summing to 30 min.", "r²SCAN DFPT permittivity and Born charges with their ground state (4 atoms, 392 k-points, further k-points of its own for the field's response): 37 s on 16 vCPUs (AMD EPYC).", "phono3py and FourPhonon, phonon Boltzmann transport with three-phonon scattering and randomly sampled four-phonon processes, after a fit of force constants to given forces (4 atoms, 3,249 three-phonon q-points): 1.8 min on 16 vCPUs (Intel Xeon).", "Together these used 5.9 vCPU-hours."]}}